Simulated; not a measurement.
{"formula": "SrBi4Fe4TiO15", "space_group": "Cm", "property": "relaxed structure and formation energy", "method": {"name": "r²SCAN+U (U = 2.5 eV on Fe and 1.4 eV on Ti)", "program": "dft", "known_error": "On oxides and halides with a U in our tests, it missed measured formation enthalpies by 0.03 eV per atom and volumes by 1% on average. Its competing phases and elements may have used any of our builds. Put on one zero, their energies agreed within 0.13 meV per atom in nine of ten, but about one magnetic run in fifty ended in another state."}, "notes": ["The values with spin–orbit coupling rest on a further run, with no atom moved and the spins started along c. All the others leave it out. In our tests on four compounds of Pb, formation energies lay 0.12 eV per atom below measured enthalpies on average without the coupling, and 0.03 below with it.", "The hull is built from a list of measured and predicted phases of these elements, in the same method. Most of those were relaxed by a learned potential and then loosely by DFT, which in a few left the potential's cell as it was.", "The energies of the metals with a U, and of O₂, F₂ and Cl₂, each have a shift that is fitted to measured formation enthalpies.", "A label such as Bi1 counts that element's sites, in the structure's order.", "In our tests on oxides, the gap in r²SCAN with a U missed measured ones by 0.5 eV on average, and was about as often too wide as too narrow.", "With spin–orbit coupling a gap in r²SCAN+U is usually too narrow, so it needn't be nearer the real one than the gap without.", "r²SCAN+U can choose the wrong magnetic order, or give one to a crystal that really has none."], "caution": "Some of these results are doubtful; see the notes after them.", "values": {"formation_energy_eV_per_atom": -1.899, "energy_above_hull_meV_per_atom": 23, "band_gap_eV": 2.8, "density_g_per_cm3": 7.04, "volume_Å3_per_atom": 13.54, "magnetic_order": "antiferromagnetic", "kind_of_order_is_decided_in_this_method": true, "net_moment_μB_per_formula_unit": 0.0, "formation_energy_with_spin_orbit_eV_per_atom": -1.826, "band_gap_with_spin_orbit_eV": 2.57, "dimensions_of_bonding": 3, "is_polar": true, "nearest_neighbours_Å": {"Ti–O": 1.77, "Fe–O": 1.85, "Bi–O": 2.17, "Sr–O": 2.52}, "neighbours": {"Sr": "10 O (8 at 2.52 to 2.89 and 2 at 3.44 Å) [2 more O at 3.77 Å]", "Bi1": "7 O (5 at 2.17 to 2.53 and 2 at 2.87 Å) [1 more O at 3.38 Å]", "Bi2": "7 O at 2.19 to 2.95 Å [1 more O at 3.32 Å]", "Fe1 and Fe2": "5 O at 1.85 to 2.04 Å [FeO₅ square pyramid]", "Ti": "5 O (1 at 1.77, 2 at 1.92 and 2 at 1.97 Å) [TiO₅ square pyramid]", "O1": "1 Ti at 1.77 Å, 2 Sr at 2.67 and 2.89 Å and 2 Bi at 2.87 Å", "O2 and O3": "2 Fe at 1.97 to 2.04 Å and 2 Bi (1 at 2.17 to 2.19 and 1 at 2.53 Å)", "O4": "2 Fe at 1.98 and 2.02 Å and 2 Bi at 2.21 and 2.46 Å", "O5": "1 Ti at 1.97 Å, 1 Fe at 2.02 Å, 1 Bi at 2.20 Å and 1 Sr at 2.52 Å", "O6": "1 Ti at 1.92 Å, 1 Fe at 1.95 Å (Ti–O–Fe 151°), 1 Bi at 2.50 Å and 2 Sr at 2.59 and 3.44 Å", "O7": "1 Fe at 1.85 Å, 2 Bi at 2.29 and 2.95 Å and 1 Sr at 2.71 Å", "O8": "1 Fe at 1.85 Å and 3 Bi (1 at 2.33, 1 at 2.80 and 1 at 2.87 Å)"}, "shortest_distances_of_other_pairs_Å": {"Bi–Fe": 3.19, "Bi–Ti": 3.33, "Sr–Ti": 3.47, "Sr–Fe": 3.47, "Sr–Bi": 3.69, "Bi–Bi": 3.75, "Fe–Ti": 3.75, "Fe–Fe": 3.78}, "lowest_mixture_of_other_formulas": [{"formula": "Bi2O3", "space_group": "P2_1/c", "share_of_atoms": 0.4, "formation_energy_eV_per_atom": -1.373, "structure_is_from": "the Materials Project"}, {"formula": "Fe2O3", "space_group": "R-3c", "share_of_atoms": 0.4, "formation_energy_eV_per_atom": -1.703, "structure_is_from": "the Materials Project"}, {"formula": "SrTiO3", "space_group": "I4/mcm", "share_of_atoms": 0.2, "formation_energy_eV_per_atom": -3.459, "structure_is_from": "the Materials Project"}], "energy_above_that_mixture_meV_per_atom": 23}, "structure": {"cell": {"a": 5.363, "b": 26.678, "c": 4.736, "beta": 92.77}, "sites": [["Sr", "2a", 0.0071, 0, -0.0858], ["Bi", "4b", 0.0333, 0.3996, 0.8565], ["Bi", "4b", 0.0328, 0.2009, 0.8597], ["Fe", "4b", -0.0173, 0.0988, 0.4375], ["Fe", "4b", 0.4782, 0.1998, 0.4329], ["Ti", "2a", 0.4802, 0, 0.441], ["O", "2a", 0.4925, 0, 0.0679], ["O", "4b", 0.2194, 0.152, 0.5638], ["O", "4b", 0.2226, 0.3514, 0.5663], ["O", "4b", 0.2288, 0.2502, 0.569], ["O", "4b", 0.2284, 0.4501, 0.5747], ["O", "4b", 0.2425, 0.05, 0.5405], ["O", "4b", 0.4342, 0.4023, 0.0481], ["O", "4b", 0.4435, 0.2011, 0.0427]], "relaxed_in": "r²SCAN+U (U = 2.5 eV on Fe and 1.4 eV on Ti)", "before_relaxation": {"source": "a calculated one from the Materials Project", "space_group": "Cm", "cell": {"a": 5.762, "b": 28.3, "c": 4.071, "beta": 91.62}, "sites": [["Sr", "2a", 0, 0, 0], ["Bi", "4b", 0.0648, 0.4002, 0.9355], ["Bi", "4b", 0.0666, 0.1993, 0.9441], ["Fe", "4b", 0.0017, 0.0978, 0.5194], ["Fe", "4b", 0.4952, 0.1999, 0.5161], ["Ti", "2a", 0.4724, 0, 0.4966], ["O", "2a", 0.489, 0, 0.0523], ["O", "4b", 0.2073, 0.1527, 0.5642], ["O", "4b", 0.2075, 0.354, 0.5576], ["O", "4b", 0.2124, 0.2474, 0.5686], ["O", "4b", 0.219, 0.4503, 0.5714], ["O", "4b", 0.2303, 0.0476, 0.5471], ["O", "4b", 0.4463, 0.4014, 0.0387], ["O", "4b", 0.447, 0.1987, 0.0376]]}}, "notes_on_the_results": {"notes": ["DFT reaches this structure both by itself and after a learned potential has taken the relaxation's first steps. No distortion of lower symmetry was looked for, except any that an order of spins or orbitals brings, so the crystal may be unstable against one.", "The crystal's relaxation moved far from the starting structure.", "Through its 10 O, Sr shares faces with 2 Bi and 1 Ti, edges with 2 Sr, 2 Bi, 4 Fe and 2 Ti, and corners with 2 Sr, 4 Bi and 1 Ti. Through its 7 O, Bi1 shares a face with 1 Sr, edges with 1 Sr, 2 Bi, 3 Fe and 1 Ti, and corners with 1 Sr, 2 Bi, 2 Fe and 1 Ti. Through its 7 O, Bi2 shares edges with 4 Bi and 4 Fe, and corners with 1 Sr, 1 Bi and 3 Fe. Through its 5 O, Fe1 shares edges with 2 Sr and 3 Bi, and corners with 2 Bi, 2 Fe (Fe–O–Fe 144°) and 2 Ti. Through its 5 O, Fe2 shares edges with 4 Bi, and corners with 3 Bi and 4 Fe (Fe–O–Fe 142 to 144°). Through its 5 O, Ti shares a face with 1 Sr, edges with 2 Sr and 2 Bi, and corners with 1 Sr, 2 Bi and 4 Fe.", "The formation energy is relative to fcc Sr (ferromagnetic in r²SCAN, unlike the real metal; the moments lower that metal by about 8 meV per Sr atom), rhombohedral Bi, Fe's fitted energy, Ti's fitted energy and O₂'s fitted energy.", "No other structure of this formula was found to lie lower.", "Occupations of the d shells' natural orbitals, out of 1 for each spin, with U = 2.5 eV on Fe and 1.4 eV on Ti: Fe1, majority 1.00, 0.99 × 4 and minority 0.24, 0.23, 0.15, 0.14, 0.08; Fe2, majority 1.00, 0.99 × 4 and minority 0.25, 0.23, 0.16, 0.15, 0.07; Ti, 0.28 × 2, 0.21 × 2, 0.14 in both spins.", "Whether the band gap is direct is left open, since the calculated cell is nearly 5 copies of a smaller one, whose bands it folds together."]}, "run_times": {"relaxation_and_ground_state": ["The learned potential PET-OMat, first guess at the structure, which DFT may not use (25 atoms): 13 s on 4 vCPUs (Intel Xeon).", "r²SCAN+U single point, 35 runs (spin-polarised): from 12 s (25 atoms, 40 k-points, light settings) to 89 s (50 atoms, 60 k-points) on 16 vCPUs, summing to 18 min.", "r²SCAN+U single point, 3 runs (25 atoms, 30 k-points): from 28 s (light settings) to 58 s (spin-polarised) on 4 vCPUs (AMD EPYC), summing to 2.1 min.", "r²SCAN+U relaxation, 6 runs (spin-polarised): from 16 s (25 atoms, 20 k-points, 2 steps) to 1.9 min (50 atoms, 24 k-points, 9 steps) on 16 vCPUs (AMD EPYC), summing to 6.0 min.", "r²SCAN+U single point with band energies, 3 runs (25 atoms, spin-polarised): from 18 s (27 k-points, bands at 13 k-points) to 1.7 min (120 k-points, bands at 44 k-points) on 16 vCPUs (AMD EPYC), summing to 3.5 min.", "r²SCAN+U+SOC single point with band energies, 2 runs (25 atoms, 27 k-points): 67 s (bands at 13 k-points) and 78 s (with a search for the band edges over many further k-points) on 16 vCPUs (AMD EPYC).", "Together these used 8.0 vCPU-hours."]}}